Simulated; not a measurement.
{"formula": "YMgAu4", "space_group": "C2/m", "property": "Mössbauer parameters", "of": {"nucleus": "197Au"}, "method": {"name": "r²SCAN", "program": "dft", "known_error": "Those of linear gold(I) were 11 to 38% too small, and those of square-planar gold(III) up to 1.9 mm/s off, most of all where the measured one is near zero."}, "notes": ["Spin–orbit coupling is left out, which can move the gradients at and beside Au. In our tests it moved some heavy elements' by next to nothing, and Bi's in Bi₂Se₃ by over half.", "The line was fitted to shifts from −1.47 to +2.45 mm/s, so one outside that range may be further off."], "structure": {"cell": {"a": 9.475, "b": 3.7, "c": 7.093, "beta": 110.63}, "sites": [["Y", "2a", 0, 0, 0], ["Mg", "2c", 0, 0, 0.5], ["Au", "4i", 0.3377, 0, 0.1887], ["Au", "4i", 0.3372, 0, 0.6566]], "relaxed_in": "r²SCAN", "starting_structure": "a calculated one from the Alexandria database"}, "values": {"sites": {"Au1": {"isomer_shift_mm_per_s": null, "quadrupole_splitting_mm_per_s": -1.38, "Vzz_1e21_V_per_m2": -12.9, "asymmetry": 0.17, "Vzz_axis": "at 71° to its shortest bond (to Mg)"}, "Au2": {"isomer_shift_mm_per_s": null, "quadrupole_splitting_mm_per_s": -1.19, "Vzz_1e21_V_per_m2": -11.2, "asymmetry": 0.2, "Vzz_axis": "along its bonds to Au and Mg"}}}, "ground_state": {"method": "r²SCAN", "program": "dft", "energy_above_hull_meV_per_atom": 29, "magnetic_order": "none"}, "notes_on_the_results": {"notes": ["The parameters are for atoms at rest. Velocities are for the γ ray of 77.3 keV. The splitting has the sign of eQVzz, for the ground level's tabulated quadrupole moment Q of +547 mb (Stone, IAEA, INDC(NDS)-0833, 2021). A site's number counts its element's sites in the structure's order.", "At Au1 the isomer shift comes out as +4.25 mm/s.", "At Au2 the isomer shift comes out as +3.60 mm/s.", "By Löwdin's projections in the DFT code, Au1's d orbitals hold 9.72 electrons, and dxy + dx²−y² − (dxz + dyz)/2 − dz² is +0.04, with z along the axis of Vzz; Au2's d orbitals hold 9.74 electrons, and dxy + dx²−y² − (dxz + dyz)/2 − dz² is 0.00, with z along the axis of Vzz. These counts move charge from anions to cations, so they compare only between sites with like neighbours, and to about 0.03 electron. A positive imbalance makes Vzz more positive, but uneven p orbitals, which aren't counted, often outweigh it.", "The isomer shift is against a source in Pt, from the density at the nucleus by a straight line that is fitted to the measured shifts of 12 sites. It misses those by nearly a fifth of their range, so the shift isn't given as a value."]}, "run_times": {"this_property": ["r²SCAN single point with electric field gradients (6 atoms, 3,750 k-points): 56 s on 16 vCPUs (Intel Xeon).", "r²SCAN single point with electric field gradients on a coarser k-mesh as a check (6 atoms, 1,728 k-points): 91 s on 4 vCPUs (Intel Xeon).", "r²SCAN single point (6 atoms, 810 k-points): 42 s on 4 vCPUs (AMD EPYC).", "Together these used 24 vCPU-minutes."]}}